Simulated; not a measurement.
{"formula": "InAl2Sb3", "space_group": "Cc", "property": "point defect", "of": {"defect": "In on Al's site", "site": ["Al", "4a", 0.0003, 0.253, 0.5006]}, "method": {"name": "r²SCAN+rVV10 supercell at one k-point, searched from several starting structures in PBEsol, corrected for its size, and set against HSE06's band edges", "program": "VASP 6.6.1, with our DFT code for the band edges and the permittivity, and pydefect 0.10.1 for the correction", "known_error": "This sort of defect wasn't checked systematically, but donors' levels deeper than 0.1 eV were 0.4 eV from measured ones on average, and anion vacancies' 0.6 eV; formation energies were 0.5 eV off for Schottky and Frenkel pairs, nearly all in halides, and a like calculation of neutral oxygen vacancies was 0.8 eV off."}, "notes": ["Charges from +2 to −2 were calculated, in a supercell of 48 atoms whose images lie 11.7 Å apart. There, at one mean-value k-point, away from Γ, VASP relaxed 17 defect structures with PBEsol, and then, with r²SCAN+rVV10, the best at each charge that the defect held. A relaxation stops, often at its first step in the second functional, once it is predicted to gain under 4 meV more in the first or 8 meV in the second, and that gain is counted. One that runs out of steps may have up to 50 meV left. The size correction (after Kumagai and Oba) uses a static permittivity of 12.8 to 12.9 by axis. Of two sites it is on the one that is lowest at a charge of 0, by 0.01 eV in PBEsol. Its other charges were started only there, and on another site its levels may differ.", "An electron that might trap itself beside it wasn't sought. Only the nearest neighbours are listed, so longer bonds may be left out.", "The remaining notes are on the crystal's structure and ground state.", "The gap in r²SCAN+rVV10 is typically 20 to 30% too narrow, by our tests.", "With spin–orbit coupling a gap in r²SCAN+rVV10 is usually too narrow, so it needn't be nearer the real one than the gap without."], "caution": "Some of these results are doubtful; see the notes after them.", "structure": {"cell": {"a": 7.675, "b": 13.308, "c": 7.675, "beta": 109.31}, "sites": [["In", "4a", 0, 0.0856, 0], ["Al", "4a", 0.0003, 0.253, 0.5006], ["Al", "4a", 0.0006, 0.4171, 1.0001], ["Sb", "4a", 0.1111, 0.4177, 0.3686], ["Sb", "4a", 0.1311, 0.2583, 0.8701], ["Sb", "4a", 0.1344, 0.0909, 0.3869]], "relaxed_in": "r²SCAN+rVV10", "starting_structure": "a calculated one from the Alexandria database"}, "values": {"host_band_gap_eV": 1.62, "stable_charges": [0], "transition_levels": [], "formation_energy_with_fermi_level_at_valence_band_top_eV": {"0": 0.02}, "formation_energy_with_fermi_level_in_mid_gap_eV": 0.02, "growth_for_these_energies": {"favours_the_defect": "most", "chemical_potentials_from_elements_at_0_K_eV": {"In": 0.0, "Al": -0.07}, "in_equilibrium_with": ["solid AlSb from the Materials Project", "solid InAlSb₂ from Alexandria"]}}, "ground_state": {"method": "r²SCAN+rVV10", "program": "our DFT code", "energy_above_hull_meV_per_atom": 1, "magnetic_order": "none"}, "notes_on_the_results": {"notes": ["Aligned by the mean electrostatic potential, HSE06's valence-band top lies 0.18 eV below r²SCAN+rVV10's, and its conduction-band bottom 0.12 eV above r²SCAN+rVV10's, whose gap is 1.32 eV with the supercell's settings. These values leave out spin–orbit coupling, which narrows the ground state's gap by 0.21 eV. Unless it is said below, a deep level stays put while those edges move, so its depth changes by that edge's shift.", "The defect is neutral at every Fermi level, with no level in the gap.", "At a charge of 0, it has 4 Sb at 2.78 to 2.81 Å, where Al had 4 Sb at 2.67 Å.", "These energies put the crystal 1 meV per atom above its competing phases of other formulas, which is within the functional's error, so it is taken as level with them, which narrows the chemical potentials' range or fixes them.", "With the Fermi level at the valence-band top, the formation energy is 4.33 eV at a charge of −2. By these runs that charge is never stable, and in a larger cell the defect may not keep it."]}, "run_times": {"this_property": ["Our DFT code, r²SCAN single point, 2 runs (12 atoms): 11 s (3×3×3 k-mesh) and 29 s (5×5×5 k-mesh) on 4 vCPUs (AMD EPYC).", "Our DFT code, r²SCAN single point with band energies (12 atoms, 3×3×3 k-mesh, bands at 72 k-points): 20 s on 16 vCPUs (AMD EPYC).", "Our DFT code, r²SCAN single point with band energies, 3 runs (12 atoms): from 13 s (3×3×3 k-mesh, bands at 8 k-points) to 20 s (4×4×4 k-mesh, bands at 4 k-points) on 4 vCPUs (AMD EPYC), summing to 53 s.", "Our DFT code, HSE06 single point with band energies (12 atoms, 36 k-points, bands at 2 k-points): 2.5 min on 16 vCPUs (AMD EPYC).", "Our DFT code, r²SCAN DFPT Γ-point phonons, permittivity and Born charges with their ground state (12 atoms, 4×4×4 k-mesh, 6×6×6 k-mesh for the density and further k-points of its own for the field's response): 7.3 min on 16 vCPUs (AMD EPYC).", "pydefect, finite-size charge corrections, 14 runs: 2 to 3 s each on 4 vCPUs (AMD EPYC), summing to 29 s.", "Its runs, timed or not, include those on the perfect crystal, and any on an element, but not those behind its hull of competing phases."]}}